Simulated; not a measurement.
{"material": "amorphous Ge₀.₉Zn₀.₁O₁.₉ on GaN", "family": "amorphous insulators on GaN and silicon carbide", "design": {"channel": "GaN", "host": "Ge", "guest": "Zn", "share": 0.1, "nitrogen": 0}, "what": "one periodic stack of amorphous Ge₀.₉Zn₀.₁O₁.₉ and GaN(0001), with two interfaces", "formula": "Ga120Zn4Ge37H18N120O87", "method": "Quenched from the melt with the learned potential PET-MAD, and partly relaxed in r²SCAN with the channel's inner planes held. The barriers use this stack's line-up, HSE06 edges for the channel, and dielectric-dependent PBE0 edges for the vibrating glass. The channel is two mirrored halves, whose backs are capped with hydrogen and face each other across a gap.", "check_against_measurements": {"summary": "Barriers for holes were compared with 18 photoemission values from three groups, mostly of simple oxides on GaN. A change of insulator within one group's values was 0.63 eV off, against 1.03 eV for predicting no change, but among the metal oxides alone it was hardly better than predicting no change. Barriers for electrons failed the same check (1.6 eV off, no better than no change), and oxynitrides, the interface's own dipole and the other properties are unchecked.", "properties": {"barrier for holes": {"bar": "missed, with an error in a change of 0.63 eV, where 0.5 was allowed and predicting no change gives 1.03", "least_change_taken_as_resolved": "0.65 eV"}}, "failed": {"barrier for electrons": "an error in a change of 1.63 eV, against a bar of 0.50 and 1.60 for predicting no change"}}, "known_limit": "Against 12 measured cases on GaN and SiC, ten of this method's conduction edges were within about 0.8 eV, as often high as low. MgO's was about 3 eV too low, and that of an oxide of Al and Ti 1.5 eV too high. So a change in the barrier for electrons between insulators was no better than predicting none.", "caveats": ["By our own rule, a cell is partly crystallised if its cations' strongest Bragg peak is over half a perfect crystal's. Glassy ones have 0.15 to 0.4 of it, and some lie between.", "The hybrid's gaps of these glasses can miss those of real films by about 2 eV either way. Silica's is 9.9 eV against a measured 8.9 (Afanas'ev and Stesmans, 2000), and MgO's barriers on GaN are 2.3 eV for holes and 0.1 for electrons, against a measured 1.2 and 2.8 (Supardan and colleagues, 2019)."], "quench_ps": 13.8, "partly_crystallised": false, "strongest_bragg_peak_of_the_cations": 0.206, "barriers_ev": {"electrons": 1.039, "holes": 1.967}, "r2scan_gap_at_one_k_point_ev": 0.003, "largest_force_left_ev_angstrom": 0.027, "structure_from_learned_potential": {"lattice_angstrom": [[9.567, 5.524, 0.0], [-9.567, 5.524, 0.0], [0.0, 0.0, 49.33]], "sites_fractional": [["Ga", 0.0057, 0.5013, 0.5689], ["Ga", 0.1779, 0.8325, 0.568], ["Ga", 0.005, 0.0003, 0.569], ["Ga", 0.1659, 0.3276, 0.5691], ["Ga", 0.343, 0.663, 0.5678], ["Ga", 0.3351, 0.1657, 0.5715], ["Ga", 0.4946, 0.5097, 0.5687], ["Ga", 0.6708, 0.8364, 0.5718], ["Ga", 0.5067, 0.0016, 0.568], ["Ga", 0.6784, 0.3443, 0.5715], ["Ga", 0.8395, 0.6674, 0.5687], ["Ga", 0.8351, 0.1675, 0.5694], ["N", 0.1759, 0.6647, 0.5555], ["N", 0.3421, 0.0054, 0.5552], ["N", 0.1706, 0.1635, 0.5557], ["N", 0.3276, 0.4929, 0.5535], ["N", 0.5055, 0.8329, 0.5556], ["N", 0.5031, 0.3399, 0.5595], ["N", 0.6691, 0.6686, 0.5566], ["N", 0.8355, 0.9997, 0.5561], ["N", 0.6719, 0.1751, 0.5561], ["N", 0.8406, 0.5043, 0.555], ["N", 0.0093, 0.8334, 0.5556], ["N", 0.0042, 0.3341, 0.5555], ["Ga", 0.1677, 0.6659, 0.5163], ["Ga", 0.3346, 0.0012, 0.5163], ["Ga", 0.1674, 0.1661, 0.5166], ["Ga", 0.3322, 0.4987, 0.5153], ["Ga", 0.5012, 0.8332, 0.5164], ["Ga", 0.5004, 0.3339, 0.518], ["Ga", 0.6671, 0.6675, 0.5169], ["Ga", 0.8332, 0.9997, 0.5169], ["Ga", 0.6681, 0.1687, 0.5168], ["Ga", 0.834, 0.5004, 0.5163], ["Ga", 0.0013, 0.8334, 0.5165], ["Ga", 0.001, 0.3336, 0.5165], ["N", 0.0, 0.5, 0.5032], ["N", 0.1667, 0.8333, 0.5032], ["N", 0.0, 0.0, 0.5032], ["N", 0.1667, 0.3333, 0.5032], ["N", 0.3333, 0.6667, 0.5032], ["N", 0.3333, 0.1667, 0.5032], ["N", 0.5, 0.5, 0.5032], ["N", 0.6667, 0.8333, 0.5032], ["N", 0.5, 0.0, 0.5032], ["N", 0.6667, 0.3333, 0.5032], ["N", 0.8333, 0.6667, 0.5032], ["N", 0.8333, 0.1667, 0.5032], ["Ga", 0.0, 0.5, 0.4635], ["Ga", 0.1667, 0.8333, 0.4635], ["Ga", 0.0, 0.0, 0.4635], ["Ga", 0.1667, 0.3333, 0.4635], ["Ga", 0.3333, 0.6667, 0.4635], ["Ga", 0.3333, 0.1667, 0.4635], ["Ga", 0.5, 0.5, 0.4635], ["Ga", 0.6667, 0.8333, 0.4635], ["Ga", 0.5, 0.0, 0.4635], ["Ga", 0.6667, 0.3333, 0.4635], ["Ga", 0.8333, 0.6667, 0.4635], ["Ga", 0.8333, 0.1667, 0.4635], ["N", 0.1667, 0.6667, 0.4505], ["N", 0.3333, 1.0, 0.4505], ["N", 0.1667, 0.1667, 0.4505], ["N", 0.3333, 0.5, 0.4505], ["N", 0.5, 0.8333, 0.4505], ["N", 0.5, 0.3333, 0.4505], ["N", 0.6667, 0.6667, 0.4505], ["N", 0.8333, 1.0, 0.4505], ["N", 0.6667, 0.1667, 0.4505], ["N", 0.8333, 0.5, 0.4505], ["N", 0.0, 0.8333, 0.4505], ["N", 1.0, 0.3333, 0.4505], ["Ga", 0.1667, 0.6667, 0.4108], ["Ga", 0.3333, 1.0, 0.4108], ["Ga", 0.1667, 0.1667, 0.4108], ["Ga", 0.3333, 0.5, 0.4108], ["Ga", 0.5, 0.8333, 0.4108], ["Ga", 0.5, 0.3333, 0.4108], ["Ga", 0.6667, 0.6667, 0.4108], ["Ga", 0.8333, 1.0, 0.4108], ["Ga", 0.6667, 0.1667, 0.4108], ["Ga", 0.8333, 0.5, 0.4108], ["Ga", 0.0, 0.8333, 0.4108], ["Ga", 1.0, 0.3333, 0.4108], ["N", 0.0, 0.5, 0.3979], ["N", 0.1667, 0.8333, 0.3979], ["N", 0.0, 0.0, 0.3979], ["N", 0.1667, 0.3333, 0.3979], ["N", 0.3333, 0.6667, 0.3979], ["N", 0.3333, 0.1667, 0.3979], ["N", 0.5, 0.5, 0.3979], ["N", 0.6667, 0.8333, 0.3979], ["N", 0.5, 0.0, 0.3979], ["N", 0.6667, 0.3333, 0.3979], ["N", 0.8333, 0.6667, 0.3979], ["N", 0.8333, 0.1667, 0.3979], ["Ga", 0.0, 0.5, 0.3582], ["Ga", 0.1667, 0.8333, 0.3582], ["Ga", 0.0, 0.0, 0.3582], ["Ga", 0.1667, 0.3333, 0.3582], ["Ga", 0.3333, 0.6667, 0.3582], ["Ga", 0.3333, 0.1667, 0.3582], ["Ga", 0.5, 0.5, 0.3582], ["Ga", 0.6667, 0.8333, 0.3582], ["Ga", 0.5, 0.0, 0.3582], ["Ga", 0.6667, 0.3333, 0.3582], ["Ga", 0.8333, 0.6667, 0.3582], ["Ga", 0.8333, 0.1667, 0.3582], ["N", 0.1667, 0.6667, 0.3452], ["N", 0.3333, 1.0, 0.3452], ["N", 0.1667, 0.1667, 0.3452], ["N", 0.3333, 0.5, 0.3452], ["N", 0.5, 0.8333, 0.3452], ["N", 0.5, 0.3333, 0.3452], ["N", 0.6667, 0.6667, 0.3452], ["N", 0.8333, 1.0, 0.3452], ["N", 0.6667, 0.1667, 0.3452], ["N", 0.8333, 0.5, 0.3452], ["N", 0.0, 0.8333, 0.3452], ["N", 1.0, 0.3333, 0.3452], ["H", 0.3333, 1.0, 0.3245], ["H", 0.1667, 0.1667, 0.3245], ["H", 0.3333, 0.5, 0.3245], ["H", 0.5, 0.8333, 0.3245], ["H", 0.6667, 0.6667, 0.3245], ["H", 0.6667, 0.1667, 0.3245], ["H", 0.8333, 0.5, 0.3245], ["H", 0.0, 0.8333, 0.3245], ["H", 1.0, 0.3333, 0.3245], ["Ga", 0.9972, 0.497, 0.9995], ["Ga", 0.1666, 0.833, 0.9998], ["Ga", 0.9946, 0.996, 0.998], ["Ga", 0.1714, 0.336, 0.9984], ["Ga", 0.3356, 0.6657, 0.0005], ["Ga", 0.3346, 0.1639, 0.0012], ["Ga", 0.499, 0.4995, 0.9999], ["Ga", 0.6663, 0.8351, 0.9994], ["Ga", 0.5019, 0.9973, 0.003], ["Ga", 0.6662, 0.3314, 0.9999], ["Ga", 0.8369, 0.6639, 0.0003], ["Ga", 0.8354, 0.1683, 0.0], ["N", 0.1668, 0.6659, 0.0125], ["N", 0.3332, 0.0002, 0.0139], ["N", 0.1662, 0.1632, 0.0111], ["N", 0.3345, 0.4996, 0.0142], ["N", 0.5011, 0.8295, 0.0146], ["N", 0.4971, 0.3308, 0.013], ["N", 0.6696, 0.6676, 0.0122], ["N", 0.8324, 0.0006, 0.0132], ["N", 0.6674, 0.1671, 0.0137], ["N", 0.831, 0.4963, 0.0139], ["N", 0.0005, 0.8338, 0.013], ["N", 0.005, 0.3345, 0.0129], ["Ga", 0.1668, 0.6664, 0.052], ["Ga", 0.3328, 0.9999, 0.053], ["Ga", 0.1659, 0.1662, 0.0516], ["Ga", 0.3333, 0.4998, 0.0526], ["Ga", 0.5004, 0.8319, 0.0531], ["Ga", 0.4998, 0.3333, 0.0525], ["Ga", 0.6672, 0.6671, 0.0518], ["Ga", 0.8331, 0.0, 0.0522], ["Ga", 0.6676, 0.1674, 0.0527], ["Ga", 0.8333, 0.4997, 0.0526], ["Ga", 0.0001, 0.8339, 0.0521], ["Ga", 0.0013, 0.3339, 0.052], ["N", 0.0, 0.5, 0.0656], ["N", 0.1667, 0.8333, 0.0656], ["N", 0.0, 0.0, 0.0656], ["N", 0.1667, 0.3333, 0.0656], ["N", 0.3333, 0.6667, 0.0656], ["N", 0.3333, 0.1667, 0.0656], ["N", 0.5, 0.5, 0.0656], ["N", 0.6667, 0.8333, 0.0656], ["N", 0.5, 0.0, 0.0656], ["N", 0.6667, 0.3333, 0.0656], ["N", 0.8333, 0.6667, 0.0656], ["N", 0.8333, 0.1667, 0.0656], ["Ga", 0.0, 0.5, 0.1053], ["Ga", 0.1667, 0.8333, 0.1053], ["Ga", 0.0, 0.0, 0.1053], ["Ga", 0.1667, 0.3333, 0.1053], ["Ga", 0.3333, 0.6667, 0.1053], ["Ga", 0.3333, 0.1667, 0.1053], ["Ga", 0.5, 0.5, 0.1053], ["Ga", 0.6667, 0.8333, 0.1053], ["Ga", 0.5, 0.0, 0.1053], ["Ga", 0.6667, 0.3333, 0.1053], ["Ga", 0.8333, 0.6667, 0.1053], ["Ga", 0.8333, 0.1667, 0.1053], ["N", 0.1667, 0.6667, 0.1183], ["N", 0.3333, 1.0, 0.1183], ["N", 0.1667, 0.1667, 0.1183], ["N", 0.3333, 0.5, 0.1183], ["N", 0.5, 0.8333, 0.1183], ["N", 0.5, 0.3333, 0.1183], ["N", 0.6667, 0.6667, 0.1183], ["N", 0.8333, 1.0, 0.1183], ["N", 0.6667, 0.1667, 0.1183], ["N", 0.8333, 0.5, 0.1183], ["N", 0.0, 0.8333, 0.1183], ["N", 1.0, 0.3333, 0.1183], ["Ga", 0.1667, 0.6667, 0.1579], ["Ga", 0.3333, 1.0, 0.1579], ["Ga", 0.1667, 0.1667, 0.1579], ["Ga", 0.3333, 0.5, 0.1579], ["Ga", 0.5, 0.8333, 0.1579], ["Ga", 0.5, 0.3333, 0.1579], ["Ga", 0.6667, 0.6667, 0.1579], ["Ga", 0.8333, 1.0, 0.1579], ["Ga", 0.6667, 0.1667, 0.1579], ["Ga", 0.8333, 0.5, 0.1579], ["Ga", 0.0, 0.8333, 0.1579], ["Ga", 1.0, 0.3333, 0.1579], ["N", 0.0, 0.5, 0.1709], ["N", 0.1667, 0.8333, 0.1709], ["N", 0.0, 0.0, 0.1709], ["N", 0.1667, 0.3333, 0.1709], ["N", 0.3333, 0.6667, 0.1709], ["N", 0.3333, 0.1667, 0.1709], ["N", 0.5, 0.5, 0.1709], ["N", 0.6667, 0.8333, 0.1709], ["N", 0.5, 0.0, 0.1709], ["N", 0.6667, 0.3333, 0.1709], ["N", 0.8333, 0.6667, 0.1709], ["N", 0.8333, 0.1667, 0.1709], ["Ga", 0.0, 0.5, 0.2106], ["Ga", 0.1667, 0.8333, 0.2106], ["Ga", 0.0, 0.0, 0.2106], ["Ga", 0.1667, 0.3333, 0.2106], ["Ga", 0.3333, 0.6667, 0.2106], ["Ga", 0.3333, 0.1667, 0.2106], ["Ga", 0.5, 0.5, 0.2106], ["Ga", 0.6667, 0.8333, 0.2106], ["Ga", 0.5, 0.0, 0.2106], ["Ga", 0.6667, 0.3333, 0.2106], ["Ga", 0.8333, 0.6667, 0.2106], ["Ga", 0.8333, 0.1667, 0.2106], ["N", 0.1667, 0.6667, 0.2236], ["N", 0.3333, 1.0, 0.2236], ["N", 0.1667, 0.1667, 0.2236], ["N", 0.3333, 0.5, 0.2236], ["N", 0.5, 0.8333, 0.2236], ["N", 0.5, 0.3333, 0.2236], ["N", 0.6667, 0.6667, 0.2236], ["N", 0.8333, 1.0, 0.2236], ["N", 0.6667, 0.1667, 0.2236], ["N", 0.8333, 0.5, 0.2236], ["N", 0.0, 0.8333, 0.2236], ["N", 1.0, 0.3333, 0.2236], ["H", 0.3333, 1.0, 0.2442], ["H", 0.1667, 0.1667, 0.2442], ["H", 0.3333, 0.5, 0.2442], ["H", 0.5, 0.8333, 0.2442], ["H", 0.6667, 0.6667, 0.2442], ["H", 0.6667, 0.1667, 0.2442], ["H", 0.8333, 0.5, 0.2442], ["H", 0.0, 0.8333, 0.2442], ["H", 1.0, 0.3333, 0.2442], ["Ge", 0.6376, 0.3216, 0.6905], ["O", 0.1019, 0.8874, 0.7477], ["Ge", 0.4397, 0.6214, 0.633], ["O", 0.9751, 0.4983, 0.9634], ["O", 0.2287, 0.4995, 0.9175], ["O", 0.3451, 0.131, 0.6081], ["O", 0.5903, 0.1504, 0.6998], ["O", 0.1895, 0.914, 0.8067], ["O", 0.7218, 0.3866, 0.6072], ["Ge", 0.4568, 0.8098, 0.8476], ["O", 0.8474, 0.6847, 0.6056], ["O", 0.1272, 0.4507, 0.7751], ["O", 0.6262, 0.906, 0.8333], ["Ge", 0.0825, 0.502, 0.9061], ["O", 0.0393, 0.2191, 0.6506], ["O", 0.6354, 0.5796, 0.8791], ["Ge", 0.3365, 0.944, 0.9468], ["Ge", 0.1895, 0.4511, 0.7412], ["Ge", 0.8272, 0.9267, 0.9403], ["O", 0.5183, 0.32, 0.9087], ["O", 0.3131, 0.2843, 0.6565], ["Ge", 0.9211, 0.586, 0.9416], ["O", 0.5084, 0.3381, 0.8468], ["O", 0.7292, 0.0227, 0.7859], ["O", 0.0529, 0.638, 0.9172], ["O", 0.4418, 0.9955, 0.6463], ["Zn", 0.3212, 0.9031, 0.678], ["O", 0.4949, 0.5063, 0.9632], ["O", 0.6443, 0.1673, 0.9239], ["Ge", 0.8146, 0.1977, 0.9305], ["O", 0.7467, 0.3932, 0.8655], ["O", 0.5572, 0.7406, 0.7746], ["O", 0.2352, 0.3248, 0.6028], ["O", 0.4824, 0.7471, 0.8778], ["Ge", 0.5756, 0.9541, 0.6342], ["O", 0.3167, 0.0488, 0.7085], ["O", 0.5475, 0.5586, 0.6459], ["Ge", 0.3044, 0.9754, 0.6232], ["O", 0.971, 0.0014, 0.962], ["O", 0.8164, 0.0493, 0.9192], ["Ge", 0.4905, 0.3974, 0.6623], ["O", 0.1824, 0.8988, 0.6512], ["O", 0.0649, 0.0462, 0.701], ["O", 0.7852, 0.5432, 0.8201], ["Ge", 0.5148, 0.5647, 0.7818], ["Zn", 0.4422, 0.7627, 0.7336], ["O", 0.6057, 0.3315, 0.6556], ["O", 0.1757, 0.8554, 0.9633], ["O", 0.9108, 0.8011, 0.7906], ["O", 0.2378, 0.7473, 0.7746], ["Zn", 0.4996, 0.8276, 0.9409], ["Ge", 0.0068, 0.1461, 0.717], ["Ge", 0.8988, 0.3445, 0.7175], ["Ge", 0.5762, 0.8759, 0.7986], ["Ge", 0.0179, 0.4617, 0.8407], ["O", 0.365, 0.4036, 0.7719], ["Ge", 0.0845, 0.9235, 0.7813], ["O", 0.8416, 0.2048, 0.9649], ["O", 0.9266, 0.5588, 0.7715], ["O", 0.851, 0.6655, 0.9632], ["Ge", 0.7557, 0.0679, 0.7517], ["O", 0.4852, 0.7829, 0.6474], ["O", 0.109, 0.6211, 0.8176], ["Ge", 0.2773, 0.2447, 0.7905], ["O", 0.5825, 0.0058, 0.6013], ["O", 0.9248, 0.3441, 0.9112], ["O", 0.2113, 0.3544, 0.9627], ["Ge", 0.4043, 0.4114, 0.8381], ["O", 0.7333, 0.0493, 0.6514], ["O", 0.3937, 0.7274, 0.8143], ["O", 0.3567, 0.6599, 0.9637], ["O", 0.4637, 0.964, 0.796], ["Ge", 0.8808, 0.2, 0.638], ["Ge", 0.0908, 0.5844, 0.7811], ["Ge", 0.8233, 0.6184, 0.7873], ["O", 0.6682, 0.8553, 0.962], ["O", 0.2706, 0.507, 0.645], ["Ge", 0.859, 0.8385, 0.6185], ["O", 0.8991, 0.1955, 0.6036], ["Zn", 0.6654, 0.6177, 0.9403], ["O", 0.0542, 0.7912, 0.6956], ["O", 0.3346, 0.8669, 0.8457], ["O", 0.8666, 0.342, 0.6492], ["Ge", 0.6702, 0.3763, 0.8326], ["O", 0.1214, 0.0995, 0.7806], ["O", 0.067, 0.4851, 0.7242], ["O", 0.8048, 0.4184, 0.7047], ["O", 0.9237, 0.2212, 0.699], ["O", 0.4455, 0.6251, 0.5971], ["O", 0.6495, 0.3529, 0.9641], ["O", 0.3605, 0.573, 0.7353], ["O", 0.1497, 0.2793, 0.7347], ["Ge", 0.5545, 0.2464, 0.9372], ["O", 0.4851, 0.6031, 0.9215], ["Ge", 0.4873, 0.5962, 0.8862], ["O", 0.7085, 0.8444, 0.6092], ["Ge", 0.2043, 0.327, 0.6371], ["O", 0.6584, 0.2492, 0.8093], ["O", 0.5128, 0.5566, 0.8177], ["Ge", 0.6664, 0.4461, 0.8904], ["O", 0.7669, 0.5145, 0.9205], ["O", 0.4006, 0.197, 0.7995], ["O", 0.532, 0.3989, 0.6979], ["O", 0.3843, 0.1278, 0.9514], ["O", 0.891, 0.8365, 0.6536], ["Ge", 0.5125, 0.141, 0.7882], ["Ge", 0.1354, 0.9484, 0.7145], ["O", 0.8777, 0.0256, 0.7394], ["Ge", 0.4701, 0.0372, 0.7239], ["O", 0.7889, 0.7845, 0.9211], ["Ge", 0.0034, 0.7732, 0.6611], ["O", 0.2528, 0.8344, 0.6018], ["O", 0.3536, 0.4589, 0.8677], ["O", 0.5856, 0.9647, 0.7382], ["O", 0.1085, 0.5353, 0.871], ["O", 0.2469, 0.2965, 0.8224], ["O", 0.4988, 0.1451, 0.7531], ["O", 0.0095, 0.9826, 0.6057], ["O", 0.0216, 0.525, 0.6053], ["O", 0.8182, 0.2479, 0.7478], ["Ge", 0.2791, 0.8164, 0.81], ["O", 0.9311, 0.5995, 0.6527], ["Ge", 0.8766, 0.4714, 0.6262], ["Ge", 0.3358, 0.5081, 0.9461], ["O", 0.3783, 0.8728, 0.9202], ["O", 0.662, 0.5552, 0.7708], ["O", 0.3735, 0.8592, 0.7115], ["O", 0.4778, 0.9605, 0.9676]]}, "structure_after_r2scan": {"lattice_angstrom": [[9.567, 5.524, 0.0], [-9.567, 5.524, 0.0], [0.0, 0.0, 49.33]], "sites_fractional": [["Ga", 0.0007, 0.5006, 0.5695], ["Ga", 0.1715, 0.8311, 0.5682], ["Ga", 0.0014, 0.9997, 0.5687], ["Ga", 0.1635, 0.3279, 0.5684], ["Ga", 0.3398, 0.6612, 0.568], ["Ga", 0.3303, 0.1617, 0.5714], ["Ga", 0.4919, 0.5076, 0.5683], ["Ga", 0.6673, 0.8355, 0.5703], ["Ga", 0.5027, 0.0002, 0.5678], ["Ga", 0.6723, 0.3424, 0.5715], ["Ga", 0.8347, 0.6671, 0.5684], ["Ga", 0.8329, 0.1676, 0.5687], ["N", 0.1721, 0.6632, 0.5561], ["N", 0.3368, 0.0014, 0.5553], ["N", 0.1674, 0.1622, 0.5556], ["N", 0.3255, 0.4915, 0.5532], ["N", 0.502, 0.832, 0.5554], ["N", 0.4978, 0.3365, 0.5593], ["N", 0.6644, 0.6666, 0.5562], ["N", 0.8334, 0.0004, 0.5556], ["N", 0.6674, 0.1732, 0.5563], ["N", 0.836, 0.5032, 0.5551], ["N", 0.0041, 0.8323, 0.5553], ["N", 0.0006, 0.3338, 0.5557], ["Ga", 0.1673, 0.6657, 0.5165], ["Ga", 0.3338, 0.0007, 0.5163], ["Ga", 0.1671, 0.166, 0.5165], ["Ga", 0.3321, 0.4987, 0.515], ["Ga", 0.5006, 0.8332, 0.5162], ["Ga", 0.4995, 0.3333, 0.5178], ["Ga", 0.6664, 0.6669, 0.5165], ["Ga", 0.8332, 1.0, 0.5165], ["Ga", 0.6671, 0.1683, 0.5167], ["Ga", 0.8336, 0.5, 0.5163], ["Ga", 0.0007, 0.8333, 0.5162], ["Ga", 0.0004, 0.3337, 0.5165], ["N", 0.0, 0.5, 0.5032], ["N", 0.1667, 0.8333, 0.5032], ["N", 0.0, 0.0, 0.5032], ["N", 0.1667, 0.3333, 0.5032], ["N", 0.3333, 0.6667, 0.5032], ["N", 0.3333, 0.1667, 0.5032], ["N", 0.5, 0.5, 0.5032], ["N", 0.6667, 0.8333, 0.5032], ["N", 0.5, 0.0, 0.5032], ["N", 0.6667, 0.3333, 0.5032], ["N", 0.8333, 0.6667, 0.5032], ["N", 0.8333, 0.1667, 0.5032], ["Ga", 0.0, 0.5, 0.4635], ["Ga", 0.1667, 0.8333, 0.4635], ["Ga", 0.0, 0.0, 0.4635], ["Ga", 0.1667, 0.3333, 0.4635], ["Ga", 0.3333, 0.6667, 0.4635], ["Ga", 0.3333, 0.1667, 0.4635], ["Ga", 0.5, 0.5, 0.4635], ["Ga", 0.6667, 0.8333, 0.4635], ["Ga", 0.5, 0.0, 0.4635], ["Ga", 0.6667, 0.3333, 0.4635], ["Ga", 0.8333, 0.6667, 0.4635], ["Ga", 0.8333, 0.1667, 0.4635], ["N", 0.1667, 0.6667, 0.4505], ["N", 0.3333, 1.0, 0.4505], ["N", 0.1667, 0.1667, 0.4505], ["N", 0.3333, 0.5, 0.4505], ["N", 0.5, 0.8333, 0.4505], ["N", 0.5, 0.3333, 0.4505], ["N", 0.6667, 0.6667, 0.4505], ["N", 0.8333, 1.0, 0.4505], ["N", 0.6667, 0.1667, 0.4505], ["N", 0.8333, 0.5, 0.4505], ["N", 0.0, 0.8333, 0.4505], ["N", 1.0, 0.3333, 0.4505], ["Ga", 0.1667, 0.6667, 0.4108], ["Ga", 0.3333, 1.0, 0.4108], ["Ga", 0.1667, 0.1667, 0.4108], ["Ga", 0.3333, 0.5, 0.4108], ["Ga", 0.5, 0.8333, 0.4108], ["Ga", 0.5, 0.3333, 0.4108], ["Ga", 0.6667, 0.6667, 0.4108], ["Ga", 0.8333, 1.0, 0.4108], ["Ga", 0.6667, 0.1667, 0.4108], ["Ga", 0.8333, 0.5, 0.4108], ["Ga", 0.0, 0.8333, 0.4108], ["Ga", 1.0, 0.3333, 0.4108], ["N", 0.0, 0.5, 0.3979], ["N", 0.1667, 0.8333, 0.3979], ["N", 0.0, 0.0, 0.3979], ["N", 0.1667, 0.3333, 0.3979], ["N", 0.3333, 0.6667, 0.3979], ["N", 0.3333, 0.1667, 0.3979], ["N", 0.5, 0.5, 0.3979], ["N", 0.6667, 0.8333, 0.3979], ["N", 0.5, 0.0, 0.3979], ["N", 0.6667, 0.3333, 0.3979], ["N", 0.8333, 0.6667, 0.3979], ["N", 0.8333, 0.1667, 0.3979], ["Ga", 0.0, 0.5, 0.3582], ["Ga", 0.1667, 0.8333, 0.3582], ["Ga", 0.0, 0.0, 0.3582], ["Ga", 0.1667, 0.3333, 0.3582], ["Ga", 0.3333, 0.6667, 0.3582], ["Ga", 0.3333, 0.1667, 0.3582], ["Ga", 0.5, 0.5, 0.3582], ["Ga", 0.6667, 0.8333, 0.3582], ["Ga", 0.5, 0.0, 0.3582], ["Ga", 0.6667, 0.3333, 0.3582], ["Ga", 0.8333, 0.6667, 0.3582], ["Ga", 0.8333, 0.1667, 0.3582], ["N", 0.1667, 0.6667, 0.3452], ["N", 0.3333, 1.0, 0.3452], ["N", 0.1667, 0.1667, 0.3452], ["N", 0.3333, 0.5, 0.3452], ["N", 0.5, 0.8333, 0.3452], ["N", 0.5, 0.3333, 0.3452], ["N", 0.6667, 0.6667, 0.3452], ["N", 0.8333, 1.0, 0.3452], ["N", 0.6667, 0.1667, 0.3452], ["N", 0.8333, 0.5, 0.3452], ["N", 0.0, 0.8333, 0.3452], ["N", 1.0, 0.3333, 0.3452], ["H", 0.3333, 1.0, 0.3245], ["H", 0.1667, 0.1667, 0.3245], ["H", 0.3333, 0.5, 0.3245], ["H", 0.5, 0.8333, 0.3245], ["H", 0.6667, 0.6667, 0.3245], ["H", 0.6667, 0.1667, 0.3245], ["H", 0.8333, 0.5, 0.3245], ["H", 0.0, 0.8333, 0.3245], ["H", 1.0, 0.3333, 0.3245], ["Ga", 0.9956, 0.4991, 0.9992], ["Ga", 0.1651, 0.8346, 0.0004], ["Ga", 0.9946, 0.9991, 0.9978], ["Ga", 0.1696, 0.3359, 0.9989], ["Ga", 0.3335, 0.6674, 0.0015], ["Ga", 0.3359, 0.1642, 0.9992], ["Ga", 0.4974, 0.4999, 0.0001], ["Ga", 0.6654, 0.8361, 0.9999], ["Ga", 0.5009, 0.9983, 0.0032], ["Ga", 0.6658, 0.3349, 0.0007], ["Ga", 0.8346, 0.6662, 0.0006], ["Ga", 0.8337, 0.1707, 0.0002], ["N", 0.1644, 0.6667, 0.0126], ["N", 0.3329, 0.0011, 0.0138], ["N", 0.1671, 0.1642, 0.0106], ["N", 0.3332, 0.5005, 0.0141], ["N", 0.5006, 0.8312, 0.0146], ["N", 0.4957, 0.3318, 0.0128], ["N", 0.6672, 0.668, 0.0122], ["N", 0.8318, 0.0025, 0.0129], ["N", 0.6663, 0.1691, 0.0136], ["N", 0.8312, 0.4997, 0.0139], ["N", 0.9988, 0.8358, 0.0127], ["N", 0.0034, 0.3365, 0.0126], ["Ga", 0.166, 0.6664, 0.0522], ["Ga", 0.3328, 0.0005, 0.053], ["Ga", 0.1666, 0.1662, 0.0514], ["Ga", 0.3331, 0.4998, 0.0528], ["Ga", 0.5004, 0.8324, 0.0533], ["Ga", 0.499, 0.3329, 0.0524], ["Ga", 0.6667, 0.667, 0.0521], ["Ga", 0.8332, 0.0004, 0.0522], ["Ga", 0.6674, 0.1676, 0.0528], ["Ga", 0.8334, 0.5001, 0.0528], ["Ga", 0.9997, 0.8341, 0.0522], ["Ga", 0.0011, 0.3343, 0.0521], ["N", 0.0, 0.5, 0.0656], ["N", 0.1667, 0.8333, 0.0656], ["N", 0.0, 0.0, 0.0656], ["N", 0.1667, 0.3333, 0.0656], ["N", 0.3333, 0.6667, 0.0656], ["N", 0.3333, 0.1667, 0.0656], ["N", 0.5, 0.5, 0.0656], ["N", 0.6667, 0.8333, 0.0656], ["N", 0.5, 0.0, 0.0656], ["N", 0.6667, 0.3333, 0.0656], ["N", 0.8333, 0.6667, 0.0656], ["N", 0.8333, 0.1667, 0.0656], ["Ga", 0.0, 0.5, 0.1053], ["Ga", 0.1667, 0.8333, 0.1053], ["Ga", 0.0, 0.0, 0.1053], ["Ga", 0.1667, 0.3333, 0.1053], ["Ga", 0.3333, 0.6667, 0.1053], ["Ga", 0.3333, 0.1667, 0.1053], ["Ga", 0.5, 0.5, 0.1053], ["Ga", 0.6667, 0.8333, 0.1053], ["Ga", 0.5, 0.0, 0.1053], ["Ga", 0.6667, 0.3333, 0.1053], ["Ga", 0.8333, 0.6667, 0.1053], ["Ga", 0.8333, 0.1667, 0.1053], ["N", 0.1667, 0.6667, 0.1183], ["N", 0.3333, 1.0, 0.1183], ["N", 0.1667, 0.1667, 0.1183], ["N", 0.3333, 0.5, 0.1183], ["N", 0.5, 0.8333, 0.1183], ["N", 0.5, 0.3333, 0.1183], ["N", 0.6667, 0.6667, 0.1183], ["N", 0.8333, 1.0, 0.1183], ["N", 0.6667, 0.1667, 0.1183], ["N", 0.8333, 0.5, 0.1183], ["N", 0.0, 0.8333, 0.1183], ["N", 1.0, 0.3333, 0.1183], ["Ga", 0.1667, 0.6667, 0.1579], ["Ga", 0.3333, 1.0, 0.1579], ["Ga", 0.1667, 0.1667, 0.1579], ["Ga", 0.3333, 0.5, 0.1579], ["Ga", 0.5, 0.8333, 0.1579], ["Ga", 0.5, 0.3333, 0.1579], ["Ga", 0.6667, 0.6667, 0.1579], ["Ga", 0.8333, 1.0, 0.1579], ["Ga", 0.6667, 0.1667, 0.1579], ["Ga", 0.8333, 0.5, 0.1579], ["Ga", 0.0, 0.8333, 0.1579], ["Ga", 1.0, 0.3333, 0.1579], ["N", 0.0, 0.5, 0.1709], ["N", 0.1667, 0.8333, 0.1709], ["N", 0.0, 0.0, 0.1709], ["N", 0.1667, 0.3333, 0.1709], ["N", 0.3333, 0.6667, 0.1709], ["N", 0.3333, 0.1667, 0.1709], ["N", 0.5, 0.5, 0.1709], ["N", 0.6667, 0.8333, 0.1709], ["N", 0.5, 0.0, 0.1709], ["N", 0.6667, 0.3333, 0.1709], ["N", 0.8333, 0.6667, 0.1709], ["N", 0.8333, 0.1667, 0.1709], ["Ga", 0.0, 0.5, 0.2106], ["Ga", 0.1667, 0.8333, 0.2106], ["Ga", 0.0, 0.0, 0.2106], ["Ga", 0.1667, 0.3333, 0.2106], ["Ga", 0.3333, 0.6667, 0.2106], ["Ga", 0.3333, 0.1667, 0.2106], ["Ga", 0.5, 0.5, 0.2106], ["Ga", 0.6667, 0.8333, 0.2106], ["Ga", 0.5, 0.0, 0.2106], ["Ga", 0.6667, 0.3333, 0.2106], ["Ga", 0.8333, 0.6667, 0.2106], ["Ga", 0.8333, 0.1667, 0.2106], ["N", 0.1667, 0.6667, 0.2236], ["N", 0.3333, 1.0, 0.2236], ["N", 0.1667, 0.1667, 0.2236], ["N", 0.3333, 0.5, 0.2236], ["N", 0.5, 0.8333, 0.2236], ["N", 0.5, 0.3333, 0.2236], ["N", 0.6667, 0.6667, 0.2236], ["N", 0.8333, 1.0, 0.2236], ["N", 0.6667, 0.1667, 0.2236], ["N", 0.8333, 0.5, 0.2236], ["N", 0.0, 0.8333, 0.2236], ["N", 1.0, 0.3333, 0.2236], ["H", 0.3333, 1.0, 0.2442], ["H", 0.1667, 0.1667, 0.2442], ["H", 0.3333, 0.5, 0.2442], ["H", 0.5, 0.8333, 0.2442], ["H", 0.6667, 0.6667, 0.2442], ["H", 0.6667, 0.1667, 0.2442], ["H", 0.8333, 0.5, 0.2442], ["H", 0.0, 0.8333, 0.2442], ["H", 1.0, 0.3333, 0.2442], ["Ge", 0.5903, 0.3029, 0.6919], ["O", 0.0667, 0.8902, 0.7504], ["Ge", 0.4127, 0.6124, 0.6334], ["O", 0.9657, 0.5007, 0.9629], ["O", 0.22, 0.5047, 0.9185], ["O", 0.3225, 0.1246, 0.6082], ["O", 0.5399, 0.1322, 0.7018], ["O", 0.1213, 0.8895, 0.8093], ["O", 0.7038, 0.3988, 0.607], ["Ge", 0.3966, 0.7978, 0.8506], ["O", 0.8384, 0.6887, 0.605], ["O", 0.0607, 0.4298, 0.7784], ["O", 0.5645, 0.9005, 0.836], ["Ge", 0.0714, 0.5037, 0.9072], ["O", 0.004, 0.2126, 0.6508], ["O", 0.6009, 0.5743, 0.8794], ["Ge", 0.3354, 0.9503, 0.9483], ["Ge", 0.1327, 0.4331, 0.7455], ["Ge", 0.8235, 0.9341, 0.9407], ["O", 0.4986, 0.3229, 0.9116], ["O", 0.2744, 0.2714, 0.6563], ["Ge", 0.9056, 0.5852, 0.9416], ["O", 0.4567, 0.3205, 0.848], ["O", 0.6715, 0.0089, 0.7888], ["O", 0.0376, 0.6383, 0.917], ["O", 0.401, 0.9798, 0.6488], ["Zn", 0.2799, 0.9043, 0.681], ["O", 0.4868, 0.5064, 0.9629], ["O", 0.6351, 0.1772, 0.924], ["Ge", 0.8023, 0.1991, 0.9308], ["O", 0.7063, 0.3868, 0.8656], ["O", 0.4941, 0.7274, 0.7776], ["O", 0.2033, 0.3166, 0.6035], ["O", 0.4354, 0.7346, 0.8793], ["Ge", 0.5379, 0.9479, 0.6362], ["O", 0.271, 0.0421, 0.7099], ["O", 0.5153, 0.5432, 0.6458], ["Ge", 0.271, 0.9686, 0.6246], ["O", 0.9697, 0.0049, 0.9614], ["O", 0.7974, 0.0463, 0.9192], ["Ge", 0.4512, 0.3825, 0.6627], ["O", 0.147, 0.9016, 0.6526], ["O", 0.0146, 0.0355, 0.7032], ["O", 0.7261, 0.5325, 0.8208], ["Ge", 0.4511, 0.5501, 0.7846], ["Zn", 0.3793, 0.7496, 0.7391], ["O", 0.5605, 0.3091, 0.6565], ["O", 0.1733, 0.858, 0.9636], ["O", 0.8471, 0.7869, 0.789], ["O", 0.175, 0.7258, 0.7774], ["Zn", 0.4906, 0.8253, 0.9406], ["Ge", 0.9527, 0.1306, 0.72], ["Ge", 0.8495, 0.3287, 0.7197], ["Ge", 0.5158, 0.8645, 0.8015], ["Ge", 0.9776, 0.4471, 0.8449], ["O", 0.3002, 0.3862, 0.7756], ["Ge", 0.0248, 0.91, 0.7837], ["O", 0.8395, 0.2025, 0.9645], ["O", 0.8653, 0.5443, 0.7725], ["O", 0.84, 0.6698, 0.9628], ["Ge", 0.7016, 0.0526, 0.7548], ["O", 0.4635, 0.775, 0.6474], ["O", 0.0448, 0.6006, 0.8204], ["Ge", 0.2138, 0.2277, 0.7946], ["O", 0.53, 0.994, 0.6036], ["O", 0.9154, 0.3418, 0.9107], ["O", 0.2043, 0.3566, 0.9626], ["Ge", 0.3539, 0.3967, 0.8413], ["O", 0.6984, 0.0446, 0.6523], ["O", 0.333, 0.713, 0.8175], ["O", 0.3479, 0.6642, 0.9643], ["O", 0.4004, 0.9473, 0.7973], ["Ge", 0.8455, 0.1949, 0.639], ["Ge", 0.0252, 0.5649, 0.784], ["Ge", 0.7601, 0.6039, 0.788], ["O", 0.6637, 0.8462, 0.9618], ["O", 0.2406, 0.5017, 0.6445], ["Ge", 0.8415, 0.8392, 0.6181], ["O", 0.8544, 0.1878, 0.6044], ["Zn", 0.6575, 0.6328, 0.9417], ["O", 0.0131, 0.7871, 0.6973], ["O", 0.272, 0.8518, 0.8484], ["O", 0.8354, 0.3395, 0.6496], ["Ge", 0.619, 0.3653, 0.8338], ["O", 0.0556, 0.0839, 0.785], ["O", 0.016, 0.4692, 0.7268], ["O", 0.7592, 0.4017, 0.7048], ["O", 0.8755, 0.2075, 0.7004], ["O", 0.4286, 0.6179, 0.5976], ["O", 0.6569, 0.3646, 0.9645], ["O", 0.303, 0.5592, 0.7397], ["O", 0.0938, 0.2623, 0.7381], ["Ge", 0.5489, 0.2566, 0.9393], ["O", 0.4773, 0.6217, 0.9228], ["Ge", 0.4534, 0.5914, 0.8877], ["O", 0.6944, 0.8454, 0.6074], ["Ge", 0.1697, 0.3203, 0.6376], ["O", 0.6026, 0.2392, 0.8098], ["O", 0.4553, 0.5427, 0.8204], ["Ge", 0.6402, 0.4479, 0.8917], ["O", 0.7545, 0.523, 0.9196], ["O", 0.3341, 0.1735, 0.8012], ["O", 0.4895, 0.386, 0.6982], ["O", 0.3836, 0.1359, 0.9558], ["O", 0.8579, 0.8319, 0.6533], ["Ge", 0.4526, 0.1262, 0.7903], ["Ge", 0.0903, 0.9431, 0.7168], ["O", 0.8205, 0.0081, 0.7415], ["Ge", 0.4207, 0.0254, 0.727], ["O", 0.7891, 0.792, 0.9207], ["Ge", 0.9712, 0.772, 0.6627], ["O", 0.2092, 0.8246, 0.6038], ["O", 0.3155, 0.4462, 0.872], ["O", 0.5315, 0.9515, 0.741], ["O", 0.0934, 0.535, 0.8718], ["O", 0.192, 0.283, 0.8268], ["O", 0.4486, 0.1368, 0.7552], ["O", 0.9952, 0.9822, 0.6055], ["O", 0.0004, 0.5154, 0.6059], ["O", 0.765, 0.232, 0.7495], ["Ge", 0.2155, 0.797, 0.8129], ["O", 0.9083, 0.6009, 0.653], ["Ge", 0.8577, 0.4735, 0.627], ["Ge", 0.3284, 0.5134, 0.9474], ["O", 0.3743, 0.8857, 0.92], ["O", 0.5971, 0.5417, 0.7721], ["O", 0.3187, 0.8468, 0.7148], ["O", 0.4804, 0.9647, 0.9671]]}, "definitions": "The barrier for holes is the channel's valence edge less the insulator's, and that for electrons is the insulator's conduction edge less the channel's. By our own rule, the glass's valence edge passes over one filled level for every 20 anions, which in oxides usually puts it 0.2 to 0.7 eV under the highest, and with nitrogen can put it further. Its conduction edge passes over up to as many empty levels that are spread over fewer than ten atoms.", "run_times": ["r²SCAN and HSE06 on the channel's crystal (4 atoms): 11 s on 16 vCPUs (Intel Xeon).", "melt, quench and vibrations of the glass with PET-MAD, 6 runs (116 atoms): 1,964 to 2,611 s each on 4 vCPUs (AMD EPYC).", "r²SCAN relaxation of the glass in the DFT code, 6 runs (116 atoms): 251 to 923 s each on 16 vCPUs (Intel Xeon).", "levels of the glass in the DFT code, once with HSE06 and twice with dielectric-dependent PBE0, 6 runs (116 atoms): 713 to 1,367 s each on 16 vCPUs (Intel Xeon).", "melt and quench of the insulator on the channel with PET-MAD, 10 runs (296 atoms): 605 to 1,710 s each on 16 vCPUs (AMD EPYC, Intel Xeon).", "r²SCAN relaxation of the stack in the DFT code, 10 runs (386 atoms): 270 to 1,514 s each on 16 vCPUs (Intel Xeon)."]}